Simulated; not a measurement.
{"material": "monolayer WSi₂N₄ on Tl(0001)", "family": "contacts to monolayer semiconductors", "design": {"channel": "WSi2N4", "contact": "Tl", "face": null}, "system": "monolayer WSi₂N₄ on Tl(0001)", "channel": "WSi₂N₄", "contact": "Tl", "contact_structure": "hcp", "contact_face": "(0001)", "method": "One unstrained sheet on a slab of the contact, relaxed in r²SCAN+rVV10 by our DFT code, with 0.1 eV of Gaussian smearing, from a structure that the learned potential PET-MAD had chosen and relaxed. The free sheet's HSE06 band edges, with spin–orbit shifts from r²SCAN in VASP, are placed by the electrostatic potential at the sheet's innermost atoms. The values are the cells' weighted mean.", "check_against_measurements": {"summary": "Against published spectra of 18 monolayers on clean conductors (such as those of Bruix et al.), hole barriers were 0.20 eV off (root mean square, and 0.64 at worst), and the change from one channel to another 0.13 eV off, while three monolayer transistors' electron barriers (Xing et al. and Liu et al.) were 0.16 to 0.63 eV under the calculated ones. The change from one contact to another is much less sure: in those spectra it was 0.23 eV off, no better than predicting no change (0.20), and in devices, mostly of thicker flakes that were calculated as one sheet, it was 0.34 eV off against 0.42, a gain that rests on one laboratory's series, with only 5 of 14 large calculated changes measured at half their size or more. One more measured contact gave no result, as its relaxation didn't settle. A later comparison, with one spectrum each of MoSSe, WSSe, PtTe₂, phosphorene, arsenene and PbI₂ (such as that of Sakano et al.), was worse: their hole barriers were 0.38 eV off (0.73 for phosphorene), and a change of channel 0.41 eV, against 0.73 for predicting none. Beyond those, only the dichalcogenides of Mo and W, PtSe₂, InSe and GaSe were compared. The other properties, the metallic compounds and most of the other contacts weren't.", "properties": {"electron barrier": {"bar": "missed, with an error of 0.23 eV in a change of contact in spectra, against 0.20 for predicting no change, though it met the bar in devices and, over all the spectra, for a change of channel", "least_change_taken_as_resolved": "0.45 eV"}, "hole barrier": {"bar": "missed, with an error of 0.23 eV in a change of contact in spectra, against 0.20 for predicting no change, though it met the bar in devices and, over all the spectra, for a change of channel", "least_change_taken_as_resolved": "0.45 eV"}}, "failed": {"a barrier's change between two contacts, against spectra": "an error in a change of 0.23 eV, against a bar of 0.40 and 0.20 for predicting no change, though it beat that against devices"}}, "limits": "This is an ideal, clean and static contact to an undoped sheet, unlike a metal that is evaporated straight onto one. The free sheet's edges are moved rigidly, which leaves out the contact's screening of the gap and the mixing of their states. Barriers read from transistors can be far lower. Only pure Fe, Co and Ni have spin, and no charge density wave is looked for, though a contact's free top layer can relax into one. The sheet can shift one thin slab's work function by up to about 0.3 eV.", "definitions": "The electron barrier is the sheet's conduction edge less the Fermi level, and the hole barrier the Fermi level less its valence edge. The spacing is between the two facing planes of atoms. The work of separation parts the two without letting either relax.", "free_sheet": {"structure": "MoSi₂N₄ type (α₁)", "lattice_A": [2.892, 2.892], "ionisation_energy_eV": 5.548, "electron_affinity_eV": 2.854}, "values": {"electron_barrier_eV": 0.407, "hole_barrier_eV": 2.287, "work_function_of_slab_underside_eV": 3.585, "vacuum_level_change_on_adding_sheet_eV": -0.322, "rigid_work_of_separation_J_per_m2": 0.322, "spacing_between_outer_planes_A": 3.433}, "cells": [{"contact_thickness": "4 planes", "contact_strains": [-0.0092, -0.0092], "area_A2": 94.15, "weight": 0.5, "values": {"electron_barrier_eV": 0.383, "hole_barrier_eV": 2.311, "work_function_of_slab_underside_eV": 3.534, "vacuum_level_change_on_adding_sheet_eV": -0.297, "rigid_work_of_separation_J_per_m2": 0.324, "spacing_between_outer_planes_A": 3.426}, "largest_force_eV_per_A": 0.024, "structure_from_learned_potential": {"cell_A": [[-2.892, 10.018, 0.0], [-7.23, -7.513, 0.0], [0.0, 0.0, 32.636]], "symbols": ["W", "N", "Si", "N", "N", "Si", "N", "W", "N", "Si", "N", "N", "Si", "N", "W", "N", "Si", "N", "N", "Si", "N", "W", "N", "Si", "N", "N", "Si", "N", "W", "N", "Si", "N", "N", "Si", "N", "W", "N", "Si", "N", "N", "Si", "N", "W", "N", "Si", "N", "N", "Si", "N", "W", "N", "Si", "N", "N", "Si", "N", "W", "N", "Si", "N", "N", "Si", "N", "W", "N", "Si", "N", "N", "Si", "N", "W", "N", "Si", "N", "N", "Si", "N", "W", "N", "Si", "N", "N", "Si", "N", "W", "N", "Si", "N", "N", "Si", "N", "Tl", "Tl", "Tl", "Tl", "Tl", "Tl", "Tl", "Tl", "Tl", "Tl", "Tl", "Tl", "Tl", "Tl", "Tl", "Tl", "Tl", "Tl", "Tl", "Tl", "Tl", "Tl", "Tl", "Tl", "Tl", "Tl", "Tl", "Tl", "Tl", "Tl", "Tl", "Tl", "Tl", "Tl", "Tl", "Tl"], "positions_A": [[-9.704, -5.175, 22.131], [-9.705, -3.506, 23.4], [-9.705, -3.508, 25.127], [-8.259, -4.343, 25.634], [-9.703, -3.506, 20.856], [-9.704, -3.504, 19.141], [-8.257, -4.341, 18.616], [-11.15, -2.671, 22.131], [-11.151, -1.002, 23.4], [-11.152, -1.004, 25.128], [-9.705, -1.838, 25.635], [-11.149, -1.002, 20.857], [-11.149, -1.001, 19.142], [-9.702, -1.835, 18.62], [-12.596, -0.167, 22.13], [-12.597, 1.502, 23.4], [-12.597, 1.5, 25.128], [-11.151, 0.666, 25.635], [-12.597, 1.504, 20.857], [-12.596, 1.502, 19.142], [-11.15, 0.668, 18.623], [-8.258, -2.671, 22.131], [-8.259, -1.002, 23.401], [-8.26, -1.004, 25.128], [-6.813, -1.838, 25.635], [-8.257, -1.002, 20.859], [-8.256, -1.0, 19.145], [-6.81, -1.836, 18.622], [-9.705, -0.167, 22.132], [-9.706, 1.503, 23.401], [-9.706, 1.5, 25.128], [-8.259, 0.666, 25.636], [-9.705, 1.503, 20.858], [-9.702, 1.501, 19.144], [-8.257, 0.668, 18.626], [-11.151, 2.338, 22.131], [-11.151, 4.007, 23.399], [-11.151, 4.005, 25.127], [-9.705, 3.171, 25.635], [-11.151, 4.008, 20.856], [-11.149, 4.006, 19.141], [-9.703, 3.171, 18.62], [-6.812, -0.167, 22.133], [-6.814, 1.503, 23.402], [-6.814, 1.501, 25.129], [-5.367, 0.666, 25.636], [-6.813, 1.503, 20.86], [-6.811, 1.502, 19.146], [-5.365, 0.668, 18.629], [-8.258, 2.337, 22.132], [-8.26, 4.007, 23.4], [-8.26, 4.005, 25.128], [-6.813, 3.171, 25.636], [-8.259, 4.007, 20.858], [-8.255, 4.006, 19.143], [-6.81, 3.172, 18.626], [-9.704, 4.842, 22.131], [-9.705, 6.511, 23.4], [-9.706, 6.509, 25.127], [-8.259, 5.675, 25.635], [-9.704, 6.511, 20.856], [-9.701, 6.513, 19.141], [-8.256, 5.676, 18.619], [-3.921, -0.167, 22.132], [-3.921, 1.503, 23.401], [-3.922, 1.501, 25.128], [-2.475, 0.666, 25.635], [-3.92, 1.504, 20.859], [-3.921, 1.503, 19.145], [-2.475, 0.668, 18.62], [-5.367, 2.338, 22.132], [-5.367, 4.008, 23.401], [-5.368, 4.005, 25.128], [-3.921, 3.171, 25.635], [-5.366, 4.007, 20.859], [-5.365, 4.007, 19.145], [-3.92, 3.173, 18.622], [-6.812, 4.842, 22.131], [-6.813, 6.511, 23.4], [-6.813, 6.51, 25.128], [-5.367, 5.675, 25.636], [-6.813, 6.511, 20.857], [-6.809, 6.511, 19.142], [-5.364, 5.676, 18.623], [-8.258, 7.346, 22.131], [-8.259, 9.015, 23.401], [-8.259, 9.014, 25.128], [-6.813, 8.18, 25.635], [-8.258, 9.016, 20.859], [-8.256, 9.017, 19.145], [-6.811, 8.181, 18.622], [-1.981, 6.667, 15.422], [-4.353, 4.138, 15.433], [-1.0, 3.325, 15.484], [-6.759, 1.676, 15.373], [-3.362, 0.792, 15.427], [0.011, 0.012, 15.448], [-5.845, -1.67, 15.411], [-5.327, 7.498, 15.466], [-7.747, 5.039, 15.442], [-7.712, -2.226, 12.559], [-2.892, 2.783, 12.559], [-6.748, -5.565, 12.559], [-5.302, 0.278, 12.559], [-1.928, -0.556, 12.559], [-8.676, 1.113, 12.559], [-4.338, -3.061, 12.559], [-3.856, 6.122, 12.559], [-6.266, 3.618, 12.559], [-1.928, 6.678, 9.818], [-4.338, 4.174, 9.818], [-0.964, 3.339, 9.818], [-6.748, 1.67, 9.818], [-3.374, 0.835, 9.818], [0.0, 0.0, 9.818], [-5.784, -1.67, 9.818], [-5.302, 7.513, 9.818], [-7.712, 5.009, 9.818], [-7.712, -2.226, 7.0], [-2.892, 2.783, 7.0], [-6.748, -5.565, 7.0], [-5.302, 0.278, 7.0], [-1.928, -0.556, 7.0], [-8.676, 1.113, 7.0], [-4.338, -3.061, 7.0], [-3.856, 6.122, 7.0], [-6.266, 3.618, 7.0]]}, "structure_after_dft": {"cell_A": [[-2.892, 10.018, 0.0], [-7.23, -7.513, 0.0], [0.0, 0.0, 32.636]], "symbols": ["W", "N", "Si", "N", "N", "Si", "N", "W", "N", "Si", "N", "N", "Si", "N", "W", "N", "Si", "N", "N", "Si", "N", "W", "N", "Si", "N", "N", "Si", "N", "W", "N", "Si", "N", "N", "Si", "N", "W", "N", "Si", "N", "N", "Si", "N", "W", "N", "Si", "N", "N", "Si", "N", "W", "N", "Si", "N", "N", "Si", "N", "W", "N", "Si", "N", "N", "Si", "N", "W", "N", "Si", "N", "N", "Si", "N", "W", "N", "Si", "N", "N", "Si", "N", "W", "N", "Si", "N", "N", "Si", "N", "W", "N", "Si", "N", "N", "Si", "N", "Tl", "Tl", "Tl", "Tl", "Tl", "Tl", "Tl", "Tl", "Tl", "Tl", "Tl", "Tl", "Tl", "Tl", "Tl", "Tl", "Tl", "Tl", "Tl", "Tl", "Tl", "Tl", "Tl", "Tl", "Tl", "Tl", "Tl", "Tl", "Tl", "Tl", "Tl", "Tl", "Tl", "Tl", "Tl", "Tl"], "positions_A": [[-9.708, -5.179, 22.125], [-9.709, -3.51, 23.375], [-9.709, -3.51, 25.109], [-8.263, -4.345, 25.602], [-9.708, -3.509, 20.875], [-9.707, -3.508, 19.142], [-8.261, -4.343, 18.652], [-11.154, -2.675, 22.125], [-11.154, -1.006, 23.375], [-11.155, -1.006, 25.109], [-9.709, -1.841, 25.602], [-11.154, -1.005, 20.875], [-11.153, -1.004, 19.141], [-9.707, -1.839, 18.651], [-12.6, -0.17, 22.125], [-12.6, 1.499, 23.375], [-12.601, 1.498, 25.109], [-11.155, 0.664, 25.602], [-12.599, 1.5, 20.875], [-12.598, 1.5, 19.141], [-11.152, 0.666, 18.649], [-8.262, -2.675, 22.126], [-8.262, -1.005, 23.375], [-8.263, -1.006, 25.109], [-6.817, -1.841, 25.602], [-8.262, -1.005, 20.875], [-8.261, -1.004, 19.141], [-6.815, -1.839, 18.651], [-9.708, -0.17, 22.125], [-9.708, 1.499, 23.375], [-9.709, 1.498, 25.109], [-8.263, 0.664, 25.602], [-9.708, 1.5, 20.874], [-9.706, 1.5, 19.14], [-8.261, 0.666, 18.649], [-11.154, 2.334, 22.125], [-11.154, 4.003, 23.375], [-11.155, 4.003, 25.109], [-9.709, 3.168, 25.602], [-11.154, 4.004, 20.876], [-11.152, 4.005, 19.143], [-9.706, 3.171, 18.651], [-6.816, -0.17, 22.125], [-6.816, 1.499, 23.374], [-6.817, 1.498, 25.108], [-5.371, 0.664, 25.602], [-6.816, 1.5, 20.874], [-6.815, 1.5, 19.14], [-5.369, 0.666, 18.649], [-8.262, 2.334, 22.125], [-8.262, 4.003, 23.375], [-8.263, 4.003, 25.109], [-6.817, 3.168, 25.602], [-8.262, 4.004, 20.875], [-8.26, 4.005, 19.142], [-6.815, 3.171, 18.65], [-9.708, 4.838, 22.126], [-9.708, 6.508, 23.375], [-9.709, 6.507, 25.109], [-8.263, 5.672, 25.602], [-9.708, 6.508, 20.876], [-9.706, 6.51, 19.143], [-8.261, 5.675, 18.651], [-3.924, -0.17, 22.125], [-3.925, 1.499, 23.375], [-3.925, 1.498, 25.109], [-2.479, 0.664, 25.602], [-3.924, 1.5, 20.874], [-3.923, 1.501, 19.14], [-2.476, 0.666, 18.651], [-5.37, 2.334, 22.124], [-5.371, 4.003, 23.375], [-5.371, 4.003, 25.109], [-3.925, 3.168, 25.602], [-5.37, 4.004, 20.874], [-5.369, 4.006, 19.14], [-3.923, 3.17, 18.65], [-6.816, 4.838, 22.125], [-6.816, 6.508, 23.375], [-6.817, 6.507, 25.109], [-5.371, 5.672, 25.602], [-6.816, 6.509, 20.875], [-6.815, 6.51, 19.141], [-5.369, 5.675, 18.649], [-8.262, 7.343, 22.125], [-8.262, 9.012, 23.375], [-8.263, 9.012, 25.109], [-6.817, 8.177, 25.602], [-8.262, 9.013, 20.874], [-8.26, 9.014, 19.14], [-6.814, 8.179, 18.649], [-1.946, 6.664, 15.225], [-4.344, 4.156, 15.229], [-0.975, 3.324, 15.216], [-6.769, 1.656, 15.234], [-3.395, 0.822, 15.223], [-0.028, -0.006, 15.221], [-5.8, -1.692, 15.227], [-5.317, 7.499, 15.225], [-7.72, 4.991, 15.222], [-7.712, -2.226, 12.518], [-2.892, 2.783, 12.518], [-6.748, -5.565, 12.518], [-5.302, 0.278, 12.518], [-1.928, -0.556, 12.518], [-8.676, 1.113, 12.518], [-4.338, -3.061, 12.518], [-3.856, 6.122, 12.518], [-6.266, 3.618, 12.518], [-1.928, 6.678, 9.906], [-4.338, 4.174, 9.906], [-0.964, 3.339, 9.906], [-6.748, 1.67, 9.906], [-3.374, 0.835, 9.906], [0.0, 0.0, 9.906], [-5.784, -1.67, 9.906], [-5.302, 7.513, 9.906], [-7.712, 5.009, 9.906], [-7.712, -2.226, 7.199], [-2.892, 2.783, 7.199], [-6.748, -5.565, 7.199], [-5.302, 0.278, 7.199], [-1.928, -0.556, 7.199], [-8.676, 1.113, 7.199], [-4.338, -3.061, 7.199], [-3.856, 6.122, 7.199], [-6.266, 3.618, 7.199]]}}, {"contact_thickness": "5 planes", "contact_strains": [-0.0092, -0.0092], "area_A2": 94.15, "weight": 0.5, "values": {"electron_barrier_eV": 0.432, "hole_barrier_eV": 2.262, "work_function_of_slab_underside_eV": 3.635, "vacuum_level_change_on_adding_sheet_eV": -0.347, "rigid_work_of_separation_J_per_m2": 0.32, "spacing_between_outer_planes_A": 3.441}, "largest_force_eV_per_A": 0.028, "structure_from_learned_potential": {"cell_A": [[-2.892, 10.018, 0.0], [-7.23, -7.513, 0.0], [0.0, 0.0, 35.507]], "symbols": ["W", "N", "Si", "N", "N", "Si", "N", "W", "N", "Si", "N", "N", "Si", "N", "W", "N", "Si", "N", "N", "Si", "N", "W", "N", "Si", "N", "N", "Si", "N", "W", "N", "Si", "N", "N", "Si", "N", "W", "N", "Si", "N", "N", "Si", "N", "W", "N", "Si", "N", "N", "Si", "N", "W", "N", "Si", "N", "N", "Si", "N", "W", "N", "Si", "N", "N", "Si", "N", "W", "N", "Si", "N", "N", "Si", "N", "W", "N", "Si", "N", "N", "Si", "N", "W", "N", "Si", "N", "N", "Si", "N", "W", "N", "Si", "N", "N", "Si", "N", "Tl", "Tl", "Tl", "Tl", "Tl", "Tl", "Tl", "Tl", "Tl", "Tl", "Tl", "Tl", "Tl", "Tl", "Tl", "Tl", "Tl", "Tl", "Tl", "Tl", "Tl", "Tl", "Tl", "Tl", "Tl", "Tl", "Tl", "Tl", "Tl", "Tl", "Tl", "Tl", "Tl", "Tl", "Tl", "Tl", "Tl", "Tl", "Tl", "Tl", "Tl", "Tl", "Tl", "Tl", "Tl"], "positions_A": [[-14.734, -3.72, 25.004], [-14.735, -2.051, 26.273], [-14.736, -2.053, 28.0], [-13.289, -2.887, 28.507], [-14.734, -2.05, 23.732], [-14.733, -2.05, 22.018], [-13.287, -2.885, 21.497], [-16.18, -1.216, 25.004], [-16.182, 0.454, 26.273], [-16.182, 0.452, 28.0], [-14.735, -0.382, 28.507], [-16.181, 0.454, 23.732], [-16.178, 0.453, 22.017], [-14.733, -0.381, 21.501], [-17.627, 1.289, 25.003], [-17.628, 2.958, 26.272], [-17.628, 2.956, 27.999], [-16.182, 2.122, 28.507], [-17.627, 2.958, 23.729], [-17.623, 2.958, 22.014], [-16.178, 2.122, 21.496], [-13.289, -1.215, 25.004], [-13.29, 0.454, 26.273], [-13.29, 0.452, 28.0], [-11.844, -0.382, 28.506], [-13.288, 0.455, 23.731], [-13.289, 0.454, 22.017], [-11.842, -0.38, 21.494], [-14.735, 1.289, 25.004], [-14.736, 2.959, 26.272], [-14.736, 2.956, 28.0], [-13.29, 2.122, 28.507], [-14.735, 2.958, 23.731], [-14.733, 2.958, 22.017], [-13.287, 2.125, 21.495], [-16.181, 3.794, 25.003], [-16.181, 5.463, 26.272], [-16.182, 5.461, 27.999], [-14.735, 4.626, 28.507], [-16.181, 5.463, 23.729], [-16.177, 5.463, 22.014], [-14.733, 4.627, 21.496], [-11.843, 1.29, 25.003], [-11.844, 2.958, 26.272], [-11.844, 2.956, 27.999], [-10.398, 2.122, 28.506], [-11.842, 2.959, 23.729], [-11.842, 2.96, 22.015], [-10.395, 2.125, 21.493], [-13.289, 3.794, 25.003], [-13.29, 5.463, 26.272], [-13.29, 5.461, 27.999], [-11.844, 4.626, 28.507], [-13.288, 5.463, 23.729], [-13.287, 5.462, 22.014], [-11.84, 4.629, 21.495], [-14.734, 6.298, 25.003], [-14.735, 7.967, 26.272], [-14.736, 7.965, 27.999], [-13.29, 7.131, 28.506], [-14.735, 7.969, 23.73], [-14.734, 7.967, 22.016], [-13.289, 7.133, 21.494], [-8.951, 1.289, 25.003], [-8.952, 2.958, 26.272], [-8.952, 2.956, 27.999], [-7.506, 2.122, 28.506], [-8.95, 2.958, 23.73], [-8.948, 2.96, 22.016], [-7.503, 2.123, 21.493], [-10.396, 3.794, 25.004], [-10.398, 5.462, 26.273], [-10.398, 5.461, 28.0], [-8.952, 4.626, 28.507], [-10.396, 5.462, 23.731], [-10.395, 5.463, 22.017], [-8.949, 4.628, 21.498], [-11.843, 6.298, 25.003], [-11.844, 7.967, 26.272], [-11.844, 7.965, 27.999], [-10.398, 7.131, 28.507], [-11.844, 7.968, 23.73], [-11.841, 7.965, 22.015], [-10.396, 7.132, 21.498], [-13.289, 8.802, 25.003], [-13.29, 10.472, 26.272], [-13.29, 10.469, 27.999], [-11.844, 9.635, 28.506], [-13.289, 10.472, 23.729], [-13.288, 10.471, 22.014], [-11.841, 9.636, 21.492], [-1.919, 6.698, 18.341], [-4.345, 4.159, 18.334], [-1.007, 3.347, 18.284], [-6.797, 1.717, 18.31], [-3.407, 0.807, 18.33], [-0.067, -0.018, 18.348], [-5.798, -1.636, 18.256], [-5.302, 7.453, 18.305], [-7.781, 5.013, 18.258], [-7.712, -2.226, 15.426], [-2.892, 2.783, 15.426], [-6.748, -5.565, 15.426], [-5.302, 0.278, 15.426], [-1.928, -0.556, 15.426], [-8.676, 1.113, 15.426], [-4.338, -3.061, 15.426], [-3.856, 6.122, 15.426], [-6.266, 3.618, 15.426], [-1.928, 6.678, 12.636], [-4.338, 4.174, 12.636], [-0.964, 3.339, 12.636], [-6.748, 1.67, 12.636], [-3.374, 0.835, 12.636], [0.0, 0.0, 12.636], [-5.784, -1.67, 12.636], [-5.302, 7.513, 12.636], [-7.712, 5.009, 12.636], [-7.712, -2.226, 9.84], [-2.892, 2.783, 9.84], [-6.748, -5.565, 9.84], [-5.302, 0.278, 9.84], [-1.928, -0.556, 9.84], [-8.676, 1.113, 9.84], [-4.338, -3.061, 9.84], [-3.856, 6.122, 9.84], [-6.266, 3.618, 9.84], [-1.928, 6.678, 7.0], [-4.338, 4.174, 7.0], [-0.964, 3.339, 7.0], [-6.748, 1.67, 7.0], [-3.374, 0.835, 7.0], [0.0, 0.0, 7.0], [-5.784, -1.67, 7.0], [-5.302, 7.513, 7.0], [-7.712, 5.009, 7.0]]}, "structure_after_dft": {"cell_A": [[-2.892, 10.018, 0.0], [-7.23, -7.513, 0.0], [0.0, 0.0, 35.507]], "symbols": ["W", "N", "Si", "N", "N", "Si", "N", "W", "N", "Si", "N", "N", "Si", "N", "W", "N", "Si", "N", "N", "Si", "N", "W", "N", "Si", "N", "N", "Si", "N", "W", "N", "Si", "N", "N", "Si", "N", "W", "N", "Si", "N", "N", "Si", "N", "W", "N", "Si", "N", "N", "Si", "N", "W", "N", "Si", "N", "N", "Si", "N", "W", "N", "Si", "N", "N", "Si", "N", "W", "N", "Si", "N", "N", "Si", "N", "W", "N", "Si", "N", "N", "Si", "N", "W", "N", "Si", "N", "N", "Si", "N", "W", "N", "Si", "N", "N", "Si", "N", "Tl", "Tl", "Tl", "Tl", "Tl", "Tl", "Tl", "Tl", "Tl", "Tl", "Tl", "Tl", "Tl", "Tl", "Tl", "Tl", "Tl", "Tl", "Tl", "Tl", "Tl", "Tl", "Tl", "Tl", "Tl", "Tl", "Tl", "Tl", "Tl", "Tl", "Tl", "Tl", "Tl", "Tl", "Tl", "Tl", "Tl", "Tl", "Tl", "Tl", "Tl", "Tl", "Tl", "Tl", "Tl"], "positions_A": [[-14.737, -3.724, 25.005], [-14.738, -2.055, 26.255], [-14.738, -2.056, 27.99], [-13.293, -2.89, 28.483], [-14.737, -2.054, 23.754], [-14.735, -2.053, 22.02], [-13.289, -2.888, 21.528], [-16.183, -1.22, 25.005], [-16.184, 0.449, 26.255], [-16.184, 0.449, 27.99], [-14.738, -0.386, 28.483], [-16.183, 0.45, 23.754], [-16.182, 0.451, 22.02], [-14.736, -0.384, 21.528], [-17.629, 1.284, 25.005], [-17.63, 2.953, 26.256], [-17.63, 2.953, 27.99], [-16.184, 2.118, 28.483], [-17.629, 2.954, 23.754], [-17.627, 2.955, 22.021], [-16.182, 2.121, 21.529], [-13.292, -1.22, 25.005], [-13.292, 0.449, 26.255], [-13.292, 0.449, 27.99], [-11.847, -0.386, 28.483], [-13.291, 0.45, 23.754], [-13.291, 0.452, 22.02], [-11.844, -0.383, 21.528], [-14.737, 1.284, 25.005], [-14.738, 2.953, 26.255], [-14.738, 2.953, 27.99], [-13.292, 2.118, 28.483], [-14.737, 2.954, 23.754], [-14.736, 2.956, 22.021], [-13.29, 2.121, 21.528], [-16.183, 3.789, 25.005], [-16.184, 5.458, 26.256], [-16.184, 5.458, 27.99], [-14.738, 4.623, 28.483], [-16.183, 5.459, 23.754], [-16.181, 5.46, 22.021], [-14.736, 4.625, 21.528], [-11.846, 1.284, 25.005], [-11.846, 2.954, 26.255], [-11.847, 2.953, 27.99], [-10.401, 2.118, 28.483], [-11.845, 2.954, 23.754], [-11.844, 2.956, 22.021], [-10.398, 2.121, 21.528], [-13.291, 3.789, 25.005], [-13.292, 5.458, 26.255], [-13.292, 5.458, 27.99], [-11.847, 4.623, 28.483], [-13.291, 5.459, 23.754], [-13.29, 5.46, 22.02], [-11.844, 4.625, 21.528], [-14.737, 6.293, 25.005], [-14.738, 7.962, 26.255], [-14.738, 7.962, 27.99], [-13.292, 7.127, 28.483], [-14.737, 7.964, 23.754], [-14.736, 7.964, 22.021], [-13.29, 7.129, 21.528], [-8.954, 1.284, 25.005], [-8.954, 2.954, 26.256], [-8.955, 2.953, 27.99], [-7.509, 2.118, 28.483], [-8.953, 2.954, 23.754], [-8.951, 2.956, 22.021], [-7.506, 2.12, 21.528], [-10.4, 3.789, 25.005], [-10.4, 5.458, 26.255], [-10.401, 5.458, 27.989], [-8.955, 4.623, 28.483], [-10.399, 5.459, 23.754], [-10.398, 5.459, 22.02], [-8.952, 4.625, 21.528], [-11.846, 6.293, 25.005], [-11.846, 7.962, 26.255], [-11.847, 7.962, 27.989], [-10.401, 7.127, 28.483], [-11.845, 7.963, 23.754], [-11.844, 7.963, 22.02], [-10.398, 7.129, 21.527], [-13.291, 8.798, 25.005], [-13.292, 10.467, 26.255], [-13.292, 10.466, 27.99], [-11.847, 9.632, 28.483], [-13.291, 10.468, 23.754], [-13.29, 10.469, 22.021], [-11.844, 9.634, 21.527], [-1.939, 6.684, 18.084], [-4.353, 4.176, 18.093], [-0.983, 3.344, 18.086], [-6.764, 1.673, 18.086], [-3.386, 0.833, 18.089], [-0.017, -0.003, 18.086], [-5.794, -1.666, 18.085], [-5.309, 7.509, 18.086], [-7.735, 5.008, 18.091], [-7.712, -2.226, 15.333], [-2.892, 2.783, 15.333], [-6.748, -5.565, 15.333], [-5.302, 0.278, 15.333], [-1.928, -0.556, 15.333], [-8.676, 1.113, 15.333], [-4.338, -3.061, 15.333], [-3.856, 6.122, 15.333], [-6.266, 3.618, 15.333], [-1.928, 6.678, 12.64], [-4.338, 4.174, 12.64], [-0.964, 3.339, 12.64], [-6.748, 1.67, 12.64], [-3.374, 0.835, 12.64], [0.0, 0.0, 12.64], [-5.784, -1.67, 12.64], [-5.302, 7.513, 12.64], [-7.712, 5.009, 12.64], [-7.712, -2.226, 9.953], [-2.892, 2.783, 9.953], [-6.748, -5.565, 9.953], [-5.302, 0.278, 9.953], [-1.928, -0.556, 9.953], [-8.676, 1.113, 9.953], [-4.338, -3.061, 9.953], [-3.856, 6.122, 9.953], [-6.266, 3.618, 9.953], [-1.928, 6.678, 7.205], [-4.338, 4.174, 7.205], [-0.964, 3.339, 7.205], [-6.748, 1.67, 7.205], [-3.374, 0.835, 7.205], [0.0, 0.0, 7.205], [-5.784, -1.67, 7.205], [-5.302, 7.513, 7.205], [-7.712, 5.009, 7.205]]}}], "run_times": ["starting structure from the learned potential PET-MAD, 2 runs (127 to 136 atoms): 61 to 103 s each on 16 vCPUs (AMD EPYC).", "r²SCAN+rVV10 relaxation in our DFT code, 2 runs (127 to 136 atoms): 269 to 473 s each on 60 vCPUs (AMD EPYC).", "r²SCAN+rVV10 single point in our DFT code, 2 runs (127 to 136 atoms): 251 to 387 s each on 60 vCPUs (AMD EPYC, Intel Xeon).", "r²SCAN+rVV10 single points on the whole and its two parts in our DFT code (127 atoms): 155 s on 60 vCPUs (AMD EPYC).", "r²SCAN+rVV10 single points on the whole and its two parts in our DFT code (136 atoms): 112 s on 60 vCPUs (Intel Xeon)."]}